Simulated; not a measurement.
{"material": "amorphous SiO₂/largely crystalline HfO₂ with an oxide layer of 50% Dy and 50% Ta", "family": "dipole layers between amorphous silica and largely crystalline hafnia", "design": {"dopant": "Ta", "codopant": "Dy", "share": 50}, "added_cations_1e14_per_cm2": {"Dy": 3.63, "Ta": 3.63}, "method": "Learned potentials made this structure. NEP89 quenched the two films, and PET-MAD relaxed them, and then, with every mass set to 25 u, melted the middle of the stack at 5000 K, held it at 3200 K for 4.5 ps, cooled it to 1400 K in 9 ps and then to 100 K, and relaxed it. r²SCAN in our DFT code at 500 eV (PAW, Γ point, dipole correction) then relaxed it for up to 12 steps, towards 0.12 eV/Å. Atoms tagged 0 stayed where the potentials put them, and those tagged 2 moved as one body. The undoped stacks' and crystalline oxides' values were calculated beforehand in our DFT code, with the same PAW files. A threshold shift is the vacuum step of a blank, which is the same stack with a layer of HfO₂, less this stack's. The learned potential is poor for open 4f shells, so it melted Y in place of Dy, and only the DFT relaxation tells the two apart. There Dy is trivalent, with its 4f electrons held in the core, so their levels are left out of the gap.", "check_against_measurements": "This method missed its check: for six elements, differences between mean shifts were 0.32 V off, where 0.25 was allowed and predicting no change gives 0.44. That supports a large change's direction, and not its size. The other quantities are unchecked. Measured with Dy alone, in other stacks: about −0.25 V from a 1 nm cap, of which an unknown share reached the interface (Van Elshocht et al., Journal of Vacuum Science and Technology B 27, 209, 2009).", "limits": "There is no silicon channel, gate metal or fixed charge, and the layer was put at the interface by hand. The potentials have no explicit long-range electrostatics. PET-MAD's energies favour large dipoles more than r²SCAN's do, so it probably exaggerates differences between layers. The slab's free faces can set its gap. The melt's height is fixed by an assumed volume for each oxide, which the added thickness mostly repeats.", "note": "This is one small glass. Its step scatters from glass to glass by 0.6 to 1.2 V, depending on the layer, so only the mean of many is a prediction. A state's shares are as our DFT code divides it among the atoms, and another division would give other shares.", "caution": "Some of these results are doubtful; see the notes after them.", "zero_of_the_shifts": "The blank only adds HfO₂ to HfO₂, which should shift nothing, yet its vacuum step lies 0.26 ± 0.05 V from that of the stack with no layer, for an unknown cause. So the zero of these shifts is unsure by about that much, and those from the blank were mostly more negative than the measured ones. This layer's mean shift is negative from the blank and positive from the stack with no layer, so the calculation doesn't show which way it moves a threshold.", "threshold_shift_of_all_cells_V": {"mean": -0.116, "standard_error": 0.074, "cells": 128, "mean_from_the_stack_with_no_layer": 0.149}, "r2SCAN": {"vacuum_step_hafnia_less_silica_eV": -2.587, "slab_gap_eV": 3.731, "highest_filled_state_shares": {"O": 0.95, "Si": 0.03, "Hf": 0.01, "Dy": 0.01, "Ta": 0.0}, "lowest_empty_state_shares": {"O": 0.39, "Si": 0.0, "Hf": 0.58, "Dy": 0.0, "Ta": 0.03}, "threshold_shift_V": 1.236, "largest_force_left_eV_per_angstrom": 0.062, "dopants": {"Dy": {"effective_coordination_number": 5.33, "oxygen_bond_angstrom": 2.265, "share_of_its_oxygens_on_Si": 0.23, "share_of_its_oxygens_on_Hf": 0.64}, "Ta": {"effective_coordination_number": 5.15, "oxygen_bond_angstrom": 1.95, "share_of_its_oxygens_on_Si": 0.05, "share_of_its_oxygens_on_Hf": 0.73}}, "Si_O_Si_bridges": 44, "oxygens_on_one_Si": 8, "O_O_bonds": 0}, "structure_from_the_learned_potentials": {"cell_angstrom": [10.5, 10.5, 29.0], "elements": "O O O O Si O O Si O Si O Si O O O O O Si Si O O Si Si Si O Si O O O Si O O O Si Si O O O Si O Si O O Si O Si O O Si O O O O O Si O O O O O O Si O Si Si O O O Si O O Si O O Hf O O O O O Hf O Hf Hf O O O Hf Hf O Hf Hf O O Hf Hf O O O O O O O O O Hf O O Hf Hf O O O O O O O Hf O O O Hf Hf Hf O Hf Hf O O O Hf O O O Hf O O O Hf O Hf O Hf O O O O O O O O Dy O O O O Ta Ta O Ta O O Dy O Dy O Dy Ta", "tags": "111010101100111010101010011111110101000001110000000000011001110011110001112212122212112122222111111122121221212212112121112111222212211221112122111111111111111111111111", "positions_angstrom": [[0.877, 6.15, 13.7], [7.825, 8.017, 9.907], [9.889, 1.902, 11.95], [5.884, 2.443, 5.468], [10.153, 1.887, 13.512], [0.564, 1.267, 5.383], [6.089, 9.789, 14.835], [8.22, 1.629, 8.268], [8.941, 5.933, 9.054], [2.93, 5.973, 10.106], [4.979, 0.571, 7.234], [3.121, 4.092, 7.651], [6.707, 9.728, 11.576], [0.451, 9.089, 9.699], [1.278, 8.109, 12.035], [8.508, 2.124, 5.229], [9.366, 9.31, 11.706], [9.2, 8.319, 5.846], [1.621, 8.327, 8.928], [8.0, 7.351, 5.24], [5.648, 0.869, 9.857], [5.835, 0.018, 8.487], [7.884, 8.626, 11.446], [1.862, 1.843, 8.746], [3.276, 1.653, 5.6], [4.338, 8.005, 8.942], [8.439, 1.992, 9.81], [3.285, 4.747, 9.131], [2.717, 1.981, 12.879], [1.012, 6.512, 12.159], [10.131, 3.994, 10.319], [1.718, 6.784, 9.401], [7.012, 6.582, 7.517], [9.174, 5.291, 10.521], [3.934, 6.487, 6.138], [3.081, 8.999, 9.205], [9.583, 1.3, 7.465], [5.411, 6.386, 5.444], [4.66, 1.943, 6.418], [0.157, 7.94, 5.196], [6.974, 6.236, 5.915], [1.4, 0.092, 11.602], [2.872, 1.716, 10.049], [9.87, 2.424, 10.434], [1.915, 0.639, 7.654], [9.534, 1.0, 5.862], [1.792, 3.168, 7.783], [2.84, 7.321, 5.279], [8.152, 7.243, 8.477], [7.395, 0.229, 8.08], [2.162, 9.77, 5.393], [4.149, 7.168, 7.58], [7.429, 4.682, 5.597], [3.195, 5.057, 6.363], [1.643, 8.293, 5.776], [4.101, 0.072, 11.733], [4.292, 6.91, 10.157], [9.048, 9.944, 5.594], [7.467, 2.858, 7.51], [10.103, 6.29, 11.413], [6.062, 1.578, 12.58], [5.673, 0.49, 11.462], [4.41, 3.12, 7.507], [1.981, 0.748, 6.008], [2.762, 0.982, 11.554], [0.472, 1.705, 9.547], [5.617, 8.942, 8.74], [0.63, 0.768, 14.209], [7.337, 3.072, 5.902], [9.196, 7.953, 7.448], [1.437, 8.235, 7.373], [0.459, 9.309, 11.318], [2.871, 4.288, 15.114], [9.254, 0.996, 18.188], [2.188, 0.496, 23.376], [0.436, 6.895, 23.8], [5.167, 5.431, 17.322], [2.192, 9.743, 21.792], [5.577, 3.875, 14.653], [5.689, 9.75, 21.788], [9.188, 0.498, 23.374], [5.689, 7.223, 21.989], [9.262, 10.08, 19.726], [5.688, 0.5, 23.372], [2.14, 0.81, 18.07], [8.774, 1.78, 14.369], [5.688, 1.973, 21.982], [1.41, 5.834, 15.503], [7.44, 8.337, 22.272], [7.439, 4.455, 23.745], [5.688, 5.75, 23.377], [0.44, 3.083, 22.274], [3.94, 4.454, 23.748], [0.382, 3.641, 19.946], [5.672, 9.851, 19.634], [0.622, 2.102, 18.39], [0.41, 8.619, 20.102], [7.572, 8.618, 20.104], [7.625, 1.864, 16.423], [7.415, 7.456, 16.349], [0.439, 4.453, 23.745], [9.189, 7.218, 21.979], [4.014, 0.595, 19.677], [7.442, 6.897, 23.799], [5.712, 3.081, 18.177], [7.44, 3.087, 22.271], [2.189, 7.216, 21.986], [0.505, 0.711, 19.973], [3.938, 8.335, 22.276], [9.295, 3.512, 15.783], [7.439, 9.705, 23.747], [0.437, 9.702, 23.742], [7.416, 3.287, 20.102], [2.189, 1.966, 21.984], [3.968, 3.273, 20.166], [3.904, 8.632, 20.145], [3.937, 6.896, 23.804], [5.595, 4.54, 19.584], [9.19, 1.969, 21.984], [7.182, 5.786, 19.369], [4.032, 5.779, 19.739], [2.375, 4.571, 19.703], [3.938, 3.086, 22.274], [7.637, 7.497, 18.308], [3.22, 6.645, 16.048], [2.252, 10.003, 19.697], [2.188, 5.746, 23.377], [5.688, 4.501, 21.79], [3.938, 1.646, 23.8], [3.94, 9.704, 23.749], [2.154, 2.329, 14.753], [7.438, 1.647, 23.797], [9.186, 9.746, 21.789], [9.502, 6.402, 18.809], [3.946, 1.828, 17.996], [9.19, 4.495, 21.788], [0.439, 1.644, 23.803], [5.648, 6.557, 14.512], [8.976, 4.636, 19.612], [5.815, 0.656, 17.929], [9.188, 5.749, 23.371], [0.203, 4.693, 16.501], [0.44, 8.332, 22.271], [2.191, 4.495, 21.792], [7.416, 0.624, 19.82], [8.75, 9.144, 14.733], [2.323, 5.672, 11.577], [0.489, 7.465, 16.406], [0.323, 3.274, 14.115], [2.095, 8.717, 18.141], [0.412, 2.013, 16.407], [9.553, 0.23, 15.9], [7.841, 4.919, 11.313], [3.795, 1.721, 15.926], [8.324, 4.759, 14.722], [7.499, 7.609, 12.739], [0.479, 7.61, 18.229], [7.13, 8.305, 14.667], [8.789, 3.514, 17.968], [7.323, 1.924, 18.326], [1.675, 6.172, 18.686], [5.767, 8.356, 18.282], [3.843, 7.273, 18.158], [9.293, 8.874, 18.034], [6.979, 5.193, 13.21], [2.396, 3.308, 18.152], [6.003, 1.573, 14.719], [4.646, 5.302, 15.538]]}, "structure_after_r2SCAN": {"cell_angstrom": [10.5, 10.5, 29.0], "elements": "O O O O Si O O Si O Si O Si O O O O O Si Si O O Si Si Si O Si O O O Si O O O Si Si O O O Si O Si O O Si O Si O O Si O O O O O Si O O O O O O Si O Si Si O O O Si O O Si O O Hf O O O O O Hf O Hf Hf O O O Hf Hf O Hf Hf O O Hf Hf O O O O O O O O O Hf O O Hf Hf O O O O O O O Hf O O O Hf Hf Hf O Hf Hf O O O Hf O O O Hf O O O Hf O Hf O Hf O O O O O O O O Dy O O O O Ta Ta O Ta O O Dy O Dy O Dy Ta", "tags": "111010101100111010101010011111110101000001110000000000011001110011110001112212122212112122222111111122121221212212112121112111222212211221112122111111111111111111111111", "positions_angstrom": [[0.84, 6.175, 13.62], [7.832, 8.043, 9.877], [9.903, 1.908, 11.85], [5.884, 2.443, 5.468], [10.207, 1.981, 13.382], [0.564, 1.267, 5.383], [5.903, 9.84, 14.689], [8.22, 1.629, 8.268], [8.956, 5.936, 9.011], [2.94, 5.983, 10.084], [4.979, 0.571, 7.234], [3.121, 4.092, 7.651], [6.752, 9.794, 11.557], [0.462, 9.124, 9.669], [1.292, 8.128, 11.985], [8.508, 2.124, 5.229], [9.391, 9.346, 11.664], [9.2, 8.319, 5.846], [1.634, 8.349, 8.916], [8.0, 7.351, 5.24], [5.647, 0.898, 9.836], [5.835, 0.018, 8.487], [7.915, 8.683, 11.38], [1.862, 1.843, 8.746], [3.276, 1.653, 5.6], [4.344, 8.01, 8.934], [8.434, 2.034, 9.793], [3.291, 4.751, 9.126], [2.776, 2.01, 12.816], [1.016, 6.535, 12.085], [10.198, 4.008, 10.233], [1.727, 6.807, 9.403], [7.012, 6.582, 7.517], [9.218, 5.283, 10.455], [3.934, 6.487, 6.138], [3.093, 9.01, 9.205], [9.583, 1.3, 7.465], [5.411, 6.386, 5.444], [4.66, 1.943, 6.418], [0.157, 7.94, 5.196], [6.974, 6.236, 5.915], [1.435, 0.107, 11.585], [2.889, 1.731, 10.029], [9.885, 2.45, 10.356], [1.915, 0.639, 7.654], [9.534, 1.0, 5.862], [1.792, 3.168, 7.783], [2.84, 7.321, 5.279], [8.152, 7.243, 8.477], [7.395, 0.229, 8.08], [2.162, 9.77, 5.393], [4.149, 7.168, 7.58], [7.429, 4.682, 5.597], [3.195, 5.057, 6.363], [1.643, 8.293, 5.776], [4.126, 0.064, 11.705], [4.3, 6.917, 10.151], [9.048, 9.944, 5.594], [7.467, 2.858, 7.51], [10.112, 6.31, 11.34], [6.043, 1.641, 12.526], [5.684, 0.528, 11.431], [4.41, 3.12, 7.507], [1.981, 0.748, 6.008], [2.797, 0.984, 11.514], [0.474, 1.67, 9.52], [5.624, 8.946, 8.756], [0.638, 0.845, 14.1], [7.337, 3.072, 5.902], [9.196, 7.953, 7.448], [1.437, 8.235, 7.373], [0.481, 9.341, 11.28], [2.874, 4.414, 14.982], [9.25, 1.261, 17.982], [2.179, 0.702, 23.071], [0.427, 7.1, 23.495], [5.18, 5.637, 17.164], [2.183, 9.948, 21.487], [5.565, 3.989, 14.528], [5.68, 9.956, 21.483], [9.178, 0.703, 23.069], [5.68, 7.429, 21.684], [9.255, 10.297, 19.443], [5.679, 0.706, 23.068], [2.17, 1.026, 17.849], [8.834, 1.948, 14.236], [5.679, 2.179, 21.678], [1.412, 5.941, 15.401], [7.43, 8.542, 21.967], [7.43, 4.66, 23.44], [5.679, 5.955, 23.072], [0.431, 3.288, 21.969], [3.931, 4.659, 23.444], [0.36, 3.855, 19.652], [5.668, 10.042, 19.349], [0.655, 2.304, 18.143], [0.396, 8.814, 19.808], [7.573, 8.828, 19.816], [7.58, 1.926, 16.191], [7.405, 7.555, 16.111], [0.429, 4.658, 23.44], [9.18, 7.424, 21.674], [4.008, 0.788, 19.488], [7.432, 7.102, 23.494], [5.72, 3.289, 17.876], [7.43, 3.292, 21.966], [2.179, 7.421, 21.681], [0.509, 0.903, 19.717], [3.928, 8.54, 21.971], [9.268, 3.66, 15.553], [7.43, 9.91, 23.442], [0.428, 9.908, 23.438], [7.404, 3.486, 19.814], [2.18, 2.171, 21.679], [3.968, 3.466, 19.833], [3.89, 8.82, 19.845], [3.927, 7.101, 23.499], [5.582, 4.777, 19.247], [9.181, 2.174, 21.68], [7.19, 6.001, 19.14], [4.003, 5.993, 19.487], [2.358, 4.804, 19.401], [3.929, 3.292, 21.969], [7.638, 7.683, 18.047], [3.228, 6.794, 15.845], [2.244, 10.192, 19.411], [2.179, 5.952, 23.072], [5.679, 4.707, 21.485], [3.929, 1.851, 23.495], [3.931, 9.909, 23.444], [2.156, 2.441, 14.64], [7.428, 1.853, 23.493], [9.177, 9.952, 21.484], [9.501, 6.61, 18.532], [3.962, 2.055, 17.862], [9.18, 4.701, 21.483], [0.429, 1.849, 23.498], [5.593, 6.662, 14.314], [8.957, 4.838, 19.297], [5.77, 0.852, 17.703], [9.179, 5.954, 23.066], [0.191, 4.786, 16.366], [0.43, 8.537, 21.966], [2.182, 4.7, 21.488], [7.403, 0.825, 19.565], [8.586, 9.376, 14.516], [2.33, 5.675, 11.555], [0.451, 7.641, 16.124], [0.383, 3.386, 13.914], [2.079, 8.93, 17.838], [0.432, 2.157, 16.198], [9.521, 0.363, 15.712], [7.892, 4.875, 11.233], [3.812, 1.878, 15.783], [8.328, 4.947, 14.546], [7.493, 7.632, 12.622], [0.465, 7.824, 17.933], [7.029, 8.429, 14.464], [8.649, 3.744, 17.658], [7.315, 2.119, 18.075], [1.676, 6.374, 18.347], [5.777, 8.554, 18.005], [3.843, 7.491, 17.89], [9.283, 9.111, 17.725], [6.938, 5.262, 13.048], [2.394, 3.535, 17.873], [5.856, 1.634, 14.647], [4.629, 5.426, 15.372]]}, "notes_on_the_results": {"known_limit": "Where our DFT code holds a lanthanide's 4f shell in the core, it uses pslibrary's PAW files with an added f projector. That projector was set by agreement with VASP, so a repeat in VASP isn't wholly independent. "}, "run_times": ["melt and quench of 2 cells with the learned potential PET-MAD, 64 runs (168 atoms): 2,017 to 6,355 s each on 4 vCPUs (AMD EPYC, Intel Xeon).", "r²SCAN relaxation in our DFT code, 128 runs (168 atoms): 111 to 1,017 s each on 16 vCPUs (AMD EPYC, Intel Xeon).", "HSE06 single point in our DFT code, 4 runs (168 atoms): 610 to 1,222 s each on 16 vCPUs (AMD EPYC, Intel Xeon)."]}